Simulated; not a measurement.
{"formula": "La6RhSn2", "space_group": "P-62m", "property": "a calculation that gave no result", "of": {"calculation": "a calculation of field gradients", "settings": {"element": "La", "spin_orbit": false}}, "method": {"name": "a calculation of field gradients, for the crystal as relaxed in r²SCAN", "program": "dft"}, "notes": ["The remaining notes are on the crystal's structure and ground state.", "r²SCAN can give a metal moments that are too large, or that the real one lacks, and can choose the wrong order."], "caution": "The crystal's structure or ground state is in some doubt; see the notes after the results.", "structure": {"cell": {"a": 8.691, "c": 4.377}, "sites": [["La", "3f", 0.4122, 0, 0], ["La", "3g", 0.7632, 0, 0.5], ["Rh", "1a", 0, 0, 0], ["Sn", "2d", "1/3", "2/3", 0.5]], "relaxed_in": "r²SCAN", "starting_structure": "a calculated one from the Alexandria database"}, "ground_state": {"method": "r²SCAN", "program": "dft", "energy_above_hull_meV_per_atom": 47, "magnetic_order": "antiferromagnetic"}, "notes_on_the_results": {"notes": ["The electrons settled in another state when they were calculated again.", "The remaining notes are on the crystal's structure and ground state.", "In its magnetic order, a distortion shifts atoms by up to 0.04 Å, which is averaged out in the structure that is given."]}, "run_times": {"this_calculation": ["r²SCAN single point with electric field gradients, with its SCF unconverged (18 atoms, 330 k-points, spin-polarised): 25 min on 16 vCPUs (AMD EPYC).", "r²SCAN single point with electric field gradients (18 atoms, 180 k-points, spin-polarised): 27 min on 32 vCPUs (Intel Xeon).", "r²SCAN single point with electric field gradients (18 atoms, 180 k-points, spin-polarised): 12 min on 16 vCPUs (AMD EPYC).", "Together these used 24 vCPU-hours."]}}